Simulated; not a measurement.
{"material": "amorphous Ge₁₆As₉P₇Se₆₈", "nominal_atomic_percent": {"As": 9.0, "Ge": 16.0, "P": 7.0, "Se": 68.0}, "how_its_cells_were_made": "A learned potential (a NEP) cooled 6 melts of about 100 atoms (starting temperature 1200 K) at 0.7 K/ps, under 0.3 GPa, and another, PET-MAD, annealed them. VASP, in r²SCAN+rVV10 without spin, then relaxed each glass's atoms and volume at 0 K. The melts were cooled under a load, which was chosen to bring six trial glasses near their measured densities. So fast a quench leaves more disorder than a real glass has, and the composition may really crystallise or unmix.", "cell": "Number 1 of 6. One cell's values scatter about the glass's.", "atoms_in_the_cell": {"As": 9, "Ge": 16, "P": 7, "Se": 68}, "structure": {"method": "A learned potential's quench, last relaxed in r²SCAN+rVV10 by our DFT code.", "cubic_cell_side_angstrom": 14.349, "positions_angstrom": {"As": [[7.49, 11.26, 14.28], [3.76, 1.38, 10.59], [10.36, 0.04, 6.88], [7.97, 1.29, 10.0], [10.38, 6.25, 10.2], [13.62, 10.3, 6.56], [3.59, 8.4, 13.75], [7.89, 3.1, 3.02], [8.34, 8.13, 1.14]], "Ge": [[6.82, 11.39, 11.03], [10.84, 7.06, 13.22], [4.23, 10.91, 8.52], [0.08, 4.87, 8.89], [12.97, 1.65, 8.68], [4.84, 0.87, 4.15], [9.51, 2.29, 0.32], [7.11, 6.36, 6.51], [1.34, 10.75, 9.37], [9.35, 9.58, 11.21], [1.48, 10.1, 1.14], [1.56, 5.41, 3.18], [7.77, 3.82, 8.12], [13.52, 6.69, 5.51], [0.55, 13.94, 10.78], [10.92, 13.56, 0.54]], "P": [[14.29, 4.55, 14.32], [2.98, 4.9, 10.45], [13.92, 13.85, 13.99], [1.64, 12.33, 3.79], [12.24, 4.29, 0.9], [9.24, 7.25, 4.16], [5.12, 4.29, 4.21]], "Se": [[12.74, 5.94, 7.67], [12.39, 6.46, 11.58], [5.31, 1.43, 12.42], [4.05, 1.23, 1.89], [9.66, 12.5, 2.28], [2.32, 12.28, 1.61], [10.6, 9.42, 13.24], [2.75, 13.87, 11.72], [6.85, 5.92, 8.86], [0.1, 3.64, 3.76], [12.22, 8.65, 5.39], [1.46, 9.47, 13.21], [12.58, 5.14, 3.98], [4.43, 9.02, 7.09], [11.19, 3.49, 13.43], [11.51, 6.48, 1.06], [4.07, 2.74, 5.45], [7.47, 12.97, 1.65], [10.16, 2.24, 2.59], [13.76, 11.73, 3.46], [0.7, 0.5, 8.6], [7.04, 9.03, 11.33], [11.29, 0.05, 9.15], [3.7, 4.82, 8.33], [1.48, 6.9, 5.06], [13.41, 0.82, 12.14], [9.45, 0.29, 13.37], [8.57, 4.55, 6.01], [2.1, 10.16, 4.51], [12.58, 2.57, 6.53], [7.2, 0.97, 3.9], [13.78, 9.68, 2.24], [12.71, 0.62, 1.26], [2.37, 12.2, 7.77], [6.42, 9.52, 1.23], [0.14, 8.94, 8.39], [1.7, 3.81, 7.51], [7.32, 3.13, 0.63], [9.16, 11.93, 10.95], [4.93, 6.12, 5.54], [2.1, 3.07, 11.32], [4.63, 5.8, 11.64], [8.03, 8.4, 5.77], [4.41, 9.91, 4.93], [3.18, 8.58, 1.79], [5.67, 12.14, 12.97], [4.35, 13.27, 5.14], [6.11, 12.29, 8.94], [3.19, 6.0, 13.57], [7.02, 2.81, 11.6], [10.23, 12.0, 6.55], [10.3, 8.51, 9.34], [12.34, 0.41, 5.59], [1.75, 1.56, 2.35], [3.29, 9.94, 10.49], [6.52, 1.81, 8.11], [12.44, 12.1, 13.8], [8.9, 6.19, 12.14], [14.09, 11.72, 10.82], [9.79, 9.08, 2.89], [3.79, 4.95, 2.5], [13.01, 3.47, 10.21], [0.79, 6.36, 1.09], [1.22, 6.29, 10.47], [1.22, 2.73, 0.24], [9.55, 3.05, 9.46], [11.88, 11.19, 7.98], [7.64, 6.45, 2.72]]}}, "density": {"method": "The volume that VASP's r²SCAN+rVV10 gave after the learned potential's quench.", "known_error": "It was about 4% under the measured density in 32 chalcogenide glasses and films.", "g_per_cm3": 4.17}, "thermal_conductivity": {"method": "Calculated by the harmonic theory of Allen and Feldman, in r²SCAN+rVV10 without spin, by our plane-wave PAW DFT code. That relaxed the cell's atoms again at its volume, to 0.003 eV/Å, and found its force constants by perturbation theory, at 300 eV and Γ. They were interpolated to 4×4×4 wavevectors, with the long-ranged forces of the Born charges. A mode's diffusivity sums its couplings to the others by the heat flux, and we gave that sum's delta function a Gaussian's standard deviation of 0.4 meV, which is four spacings of the lower half of the modes. The modes have Bose–Einstein statistics, and the structure is frozen at every temperature. Anharmonicity, the long free paths of sound waves, any electrons' heat and a film's interfaces are left out.", "known_error": "It usually reads low, and it failed its check on changes. For about 35 chalcogenide glasses and films at room temperature, it gave a median of about 0.75 of the measured value, and 0.6 to 1.15 for eight in ten. Most bulk selenides read about 0.7, as did Ge₂Sb₂Te₅, the best-measured film, while one laboratory's films and two Te-rich glasses mostly read high. It followed the changes among bulk Ge–Ga–Se glasses, but among like tellurides it did worse than assuming none. Other temperatures are unchecked, and many such glasses soften or crystallise below 600 K.", "cautions": ["Some of these results are doubtful; see the notes after them."], "at_300_k_w_per_m_k": 0.135, "along_x_y_and_z_at_300_k_w_per_m_k": [0.12, 0.152, 0.135], "by_temperature_w_per_m_k": {"100 K": 0.123, "150 K": 0.13, "200 K": 0.133, "250 K": 0.134, "300 K": 0.135, "400 K": 0.136, "500 K": 0.137, "600 K": 0.137}, "notes_on_the_results": {"cautions": ["In this cell, some interpolated modes away from Γ are imaginary, and are left out."]}}, "dielectric_response": {"method": "Perturbation theory in r²SCAN+rVV10 by our DFT code, on one shifted k-point, with the ions' part from the harmonic modes at Γ. One soft mode can dominate that part in a cell.", "known_error": "These weren't checked against measurements, and defect levels in a quenched cell's gap can inflate them. In 99 chalcogenide cells the electronic constant was a median 6% above that of a method in VASP, and the static one 9%.", "electronic_dielectric_constant": 6.95, "static_dielectric_constant": 10.3, "mean_born_charges_e": {"As": 1.59, "Ge": 2.43, "P": 1.16, "Se": -0.9}}, "run_times": ["r²SCAN+rVV10 relaxation, perturbation theory with a field and Allen–Feldman sums in our DFT code (100 atoms): 1,086 s on 16 vCPUs (AMD EPYC)."]}